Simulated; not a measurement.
{"formula": "LaNb7O19", "space_group": "P321", "property": "elastic stiffness", "method": {"name": "r²SCAN, from the stresses under strains of about 1% with the atoms relaxed, at 0 K", "program": "dft", "known_error": "In our tests of r²SCAN on semiconductors and insulators without moments, the bulk modulus was typically 6% from the measured one (167 crystals), and the shear modulus 4%, mostly too high (57)."}, "notes": ["The constants are the independent ones, in Voigt's notation, with x along a and y in the plane of a and b.", "The remaining notes are on the crystal's structure and ground state.", "The gap in r²SCAN is typically 20 to 30% too narrow, by our tests."], "structure": {"cell": {"a": 6.255, "c": 20.11}, "sites": [["La", "2d", "1/3", "2/3", 0.1537], ["Nb", "2d", "1/3", "2/3", 0.8414], ["Nb", "3e", 0.6448, 0, 0], ["Nb", "3f", 0.359, 0, 0.5], ["Nb", "6g", 0.0004, 0.359, 0.3124], ["O", "2d", "1/3", "2/3", 0.0226], ["O", "2d", "1/3", "2/3", 0.2854], ["O", "2d", "1/3", "2/3", 0.511], ["O", "2d", "1/3", "2/3", 0.6821], ["O", "3e", 0.2429, 0, 0], ["O", "3f", 0.757, 0, 0.5], ["O", "6g", -0.0002, 0.7546, 0.6927], ["O", "6g", 0.0347, 0.4133, 0.4032], ["O", "6g", 0.0537, 0.4287, 0.7907], ["O", "6g", 0.0575, 0.6206, 0.9058]], "relaxed_in": "r²SCAN", "starting_structure": "a measured one from the Crystallography Open Database"}, "values": {"bulk_modulus_GPa": null, "shear_modulus_GPa": null, "young_modulus_GPa": null, "poisson_ratio": null, "elastically_stable": false, "elastic_constants_GPa": {"C11": 181, "C12": 255, "C13": 91.0, "C33": 368, "C44": 71.4, "C14": 1.0}, "density_g_per_cm3": 5.33}, "ground_state": {"method": "r²SCAN", "program": "dft", "energy_above_hull_meV_per_atom": 0, "magnetic_order": "none"}, "notes_on_the_results": {"notes": ["The crystal is mechanically unstable, and has no moduli: the strain ε₆ lowers its energy."]}, "run_times": {"this_property": ["r²SCAN relaxation in a fixed cell for the elastic constants, 5 runs (54 atoms, 36 k-points): from 26 s (3 steps) to 2.2 min (10 steps) on 16 vCPUs (AMD EPYC), summing to 9.0 min."]}}